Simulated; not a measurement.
{"formula": "CrSnF4", "space_group": "C2/c", "property": "relaxed structure and formation energy", "method": {"name": "r²SCAN+U (U = 1 eV on Cr)", "program": "dft", "known_error": "On oxides and halides with a U in our tests, it missed measured formation enthalpies by 0.03 eV per atom and volumes by 1% on average. Its competing phases and elements may have used any of our builds. Put on one zero, their energies agreed within 0.13 meV per atom in nine of ten, but about one magnetic run in fifty ended in another state."}, "notes": ["A learned potential took the relaxation's first steps, and DFT finished it. No distortion of lower symmetry was looked for, except any that an order of spins or orbitals brings, so the crystal may be unstable against one.", "The values with spin–orbit coupling rest on a further run, with no atom moved and the spins started along c. All the others leave it out.", "The hull is built from a list of measured and predicted phases of these elements, in the same method. Most of those were relaxed by a learned potential and then loosely by DFT, which in a few left the potential's cell as it was.", "The energies of the metals with a U, and of O₂, F₂ and Cl₂, each have a shift that is fitted to measured formation enthalpies.", "In our tests on fluorides of Cr and Co, the method favoured the metal's higher valence by about 0.2 eV per metal atom, which bears on the energy above the hull.", "A label such as F1 counts that element's sites, in the structure's order.", "The formation energy is relative to Cr's fitted energy, grey Sn and F₂'s fitted energy.", "Its gap is called direct or indirect in the zone of the magnetic cell, which is twice as large as the crystal's primitive cell and folds its bands.", "In our tests on five chlorides and bromides, the gap in r²SCAN with a U was up to 1.5 eV too narrow. We have tested no fluoride, whose gap may be several eV too narrow.", "r²SCAN+U can choose the wrong magnetic order, or give one to a crystal that really has none."], "caution": "Some of these results are doubtful; see the notes after them.", "values": {"formation_energy_eV_per_atom": -2.552, "energy_above_hull_meV_per_atom": 82, "band_gap_eV": 1.71, "gap_is_direct": true, "least_direct_gap_eV": 1.71, "density_g_per_cm3": 4.72, "volume_Å3_per_atom": 14.46, "magnetic_order": "antiferromagnetic", "kind_of_order_is_decided_in_this_method": true, "net_moment_μB_per_formula_unit": 0.0, "formation_energy_with_spin_orbit_eV_per_atom": -2.547, "band_gap_with_spin_orbit_eV": 1.69, "dimensions_of_bonding": 3, "is_polar": false, "nearest_neighbours_Å": {"Cr–F": 1.99, "Sn–F": 2.12}, "neighbours": {"Cr": "6 F (2 at 1.99, 2 at 2.00 and 2 at 2.46 Å) [CrF₆ octahedron, uneven bonds, angles 78 to 102°]", "Sn": "4 F (2 at 2.12 and 2 at 2.30 Å) [SnF₄, all to one side, with angles of 70, 78, 83 and 136°]", "F1": "2 Sn at 2.12 and 2.30 Å and 1 Cr at 2.46 Å", "F2": "2 Cr at 1.99 and 2.00 Å (132° apart)"}, "shortest_distances_of_other_pairs_Å": {"Sn–Sn": 3.63, "Cr–Cr": 3.65}, "lowest_mixture_of_other_formulas": [{"formula": "CrF3", "space_group": "R-3c", "share_of_atoms": 0.667, "formation_energy_eV_per_atom": -3.044, "structure_is_from": "the Materials Project"}, {"formula": "SnF2", "space_group": "Pbcn", "share_of_atoms": 0.25, "formation_energy_eV_per_atom": -2.42, "structure_is_from": "our own calculations"}, {"formula": "Sn", "share_of_atoms": 0.083}], "energy_above_that_mixture_meV_per_atom": 82}, "structure": {"cell": {"a": 14.036, "b": 4.958, "c": 5.358, "beta": 111.41}, "sites": [["Cr", "4c", 0.25, 0.25, 0], ["Sn", "4e", 0, 0.2471, 0.25], ["F", "8f", 0.0855, 0.072, 0.9926], ["F", "8f", 0.1969, 0.4381, 0.6484]], "relaxed_in": "r²SCAN+U (U = 1 eV on Cr)", "before_relaxation": {"source": "a calculated one from the Alexandria database", "space_group": "P-1", "cell": {"a": 5.091, "b": 5.512, "c": 7.326, "alpha": 108.7, "beta": 108.59, "gamma": 90.1}, "sites": [["Cr", "1a", 0, 0, 0], ["Cr", "1e", 0.5, 0.5, 0], ["Sn", "2i", 0.2344, 0.7432, 0.4809], ["F", "2i", 0.0215, 0.9864, 0.6766], ["F", "2i", 0.169, 0.4796, 0.6692], ["F", "2i", 0.2479, 0.3431, 0.1153], ["F", "2i", 0.3522, 0.8379, 0.1114]]}}, "notes_on_the_results": {"notes": ["The crystal's relaxation began in space group P-1 with 12 atoms in the primitive cell, and ended within 0.03 Å of the higher symmetry of space group C2/c.", "Through its 6 F, Cr shares corners with 4 Cr (Cr–F–Cr 132°) and 4 Sn. Through its 4 F, Sn shares edges with 2 Sn, and corners with 4 Cr.", "The SnF₂ in the mixture lies 4 meV per atom below a measured form, which is in space group C2/c (COD 1523455).", "No other structure of this formula was found to lie lower.", "Occupations of the d shells' natural orbitals, out of 1 for each spin, with U = 1 eV on Cr: Cr, majority 0.99 × 2, 0.98, 0.95, 0.18 and minority 0.13, 0.06, 0.05, 0.03 × 2.", "The electrons with a U may settle in several states, and this is the lowest that a search found in this cell."]}, "run_times": {"relaxation_and_ground_state": ["The learned potential PET-OMat, first guess at the structure, which DFT may not use (12 atoms): 8 s on 4 vCPUs (AMD EPYC).", "r²SCAN+U single point, 9 runs (spin-polarised): from 15 s (12 atoms, 72 k-points, light settings) to 19 s (12 atoms, 54 k-points) on 4 vCPUs (AMD EPYC), summing to 2.6 min.", "r²SCAN+U single point, 10 runs (spin-polarised, light settings): from 9 s (12 atoms, 80 k-points) to 19 s (48 atoms, 21 k-points) on 16 vCPUs (AMD EPYC), summing to 2.0 min.", "r²SCAN+U search for the lowest filling of the orbitals, 2 runs (spin-polarised, light settings): 11 s (24 atoms, 9 k-points) and 15 s (12 atoms, 18 k-points) on 4 vCPUs (AMD EPYC).", "r²SCAN+U relaxation, 6 runs (spin-polarised): from 16 s (12 atoms, 72 k-points, 5 steps) to 39 s (24 atoms, 120 k-points, 2 steps) on 16 vCPUs (AMD EPYC), summing to 2.5 min.", "r²SCAN+U single point with band energies, 3 runs (24 atoms, spin-polarised): from 10 s (18 k-points, bands at 14 k-points) to 40 s (120 k-points, bands at 88 k-points) on 16 vCPUs (AMD EPYC), summing to 78 s.", "r²SCAN+U+SOC single point with band energies (24 atoms, 18 k-points, bands at 14 k-points): 2.2 min on 16 vCPUs (AMD EPYC).", "Together these used 2.3 vCPU-hours."]}}